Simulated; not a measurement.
{"formula": "Sr2AgZn7", "space_group": "P-4m2", "property": "electric field gradients and quadrupole couplings", "method": {"name": "r²SCAN", "program": "dft", "known_error": "In our tests on 74 crystals, 83 quadrupole couplings of various elements lay typically 10% from the measured ones, and within 25% four times in five, though small ones can be far off."}, "caution": "Some of these results are doubtful; see the notes after them.", "values": {"sites": null}, "structure": {"cell": {"a": 4.382, "c": 10.637}, "sites": [["Sr", "2g", 0, 0.5, 0.2541], ["Ag", "1a", 0, 0, 0], ["Zn", "1b", 0.5, 0.5, 0], ["Zn", "1c", 0.5, 0.5, 0.5], ["Zn", "1d", 0, 0, 0.5], ["Zn", "2g", 0, 0.5, 0.6253], ["Zn", "2g", 0, 0.5, 0.8655]], "relaxed_in": "r²SCAN", "starting_structure": "a calculated one from the Alexandria database"}, "ground_state": {"method": "r²SCAN", "program": "dft", "energy_above_hull_meV_per_atom": 38, "magnetic_order": "none"}, "notes_on_the_results": {"notes": ["The gradients are for atoms at rest. Vzz is the tensor's principal value of largest size, in 10²¹ V/m², and η its asymmetry. C_Q is the size of eQVzz/h, for ⁶⁷Zn, which has spin 5/2 and Q = +122 mb (Stone, IAEA, INDC(NDS)-0833, 2021). A site's number counts its element's sites in the structure's order. None is given as a value, since a gradient at Zn didn't settle.", "At Zn1, Vzz = −1.18 along c and η = 0, so ⁶⁷Zn has C_Q = 3.48 MHz and its highest NQR line at 1.05 MHz. A coarser mesh of k-points changes it by 5%.", "The gradient at Zn2 didn't settle, since its Vzz of about −0.39 changes by 0.14 on a coarser mesh of k-points.", "The gradient at Zn3 didn't settle, since its Vzz of about −0.36 changes by 0.14 on a coarser mesh of k-points.", "At Zn4, Vzz = +0.27 along c (towards a neighbouring Zn) and η = 0.01, so ⁶⁷Zn has C_Q = 0.788 MHz and its highest NQR line at 0.236 MHz. A coarser mesh of k-points changes it by 24%.", "At Zn5, Vzz = +1.45 at right angles to c and η = 0.89, so ⁶⁷Zn has C_Q = 4.28 MHz and its highest NQR line at 1.15 MHz.", "Vzz at other sites: Sr +1.00 (with η = 0.83, so of unsure sign), Ag +4.09.", "At another element's site that isn't called unsure, a coarser mesh of k-points may change the gradient by up to a quarter, or by 0.04 × 10²¹ V/m² where it is small."]}, "run_times": {"this_property": ["r²SCAN single point with electric field gradients, 2 runs (10 atoms): 20 s (968 k-points) and 29 s (1,960 k-points) on 16 vCPUs (AMD EPYC)."]}}